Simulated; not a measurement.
{"formula": "KPrS2", "space_group": "R-3m", "property": "lattice thermal conductivity", "of": {"temperature_K": 300}, "method": {"name": "the phonons' Boltzmann equation with three-phonon, four-phonon and isotope scattering, and wave-like tunnelling between branches, on forces from r²SCAN+rVV10", "program": "Our DFT code, phono3py 4.13 and FourPhonon 1.3, with our own scripts for the force constants", "known_error": "In our test of r²SCAN near 300 K on 44 crystals that are bonded in three dimensions, it lay typically 13% above single crystals' measured values and 50% above polycrystals', and one in ten was off by a factor of 2."}, "notes": ["The conductivity is a mean over directions, for the perfect lattice as it is at 0 K, whether or not that survives to this temperature.", "The force constants were fitted to the forces in 108 randomly displaced supercells, with Born charges found by perturbation theory in our DFT code with r²SCAN.", "The strongest bonds set the cubic forces' share, which says little of a loosely held atom.", "The carriers' medians are weighted by the heat that each mode carries, and that of the free path needn't be the product of the other two. These medians follow whichever modes still carry the heat, so more scattering can raise them.", "The carriers' speed along a direction is only its part that way, and the figures that name no direction are of the mean.", "Branches are counted from the lowest at each wavevector.", "The phonons' mesh has 3,969 wavevectors, and a listed mode's share of the heat is that of all its equivalent wavevectors together. The modes nearest Γ also stand for the longer waves that the mesh misses, so their shares, and those of the lowest frequencies, depend on the mesh.", "Tunnelling between branches is in the conductivity, and is left out of the shares of the heat and of the medians.", "The grains' walls are taken to scatter every phonon. The values by axis within one grain include tunnelling.", "The 4f levels of Pr, which scatter phonons and hold heat in a real crystal, are left out.", "Wavevectors q are in the reciprocal axes of the conventional cell.", "Our tests of these vibrations against measurement had no crystal with a partly filled 4f shell in the core.", "The remaining notes are on the crystal's structure and ground state.", "Pr is calculated as trivalent, with its 4f electrons held in the core, so their moment and levels are left out. Its PAW file is pslibrary's, regenerated with an added f projector that was set by agreement with VASP.", "The gap in r²SCAN+rVV10 is usually too narrow, but the 4f levels that are left out, above all Pr's and Tb's, can really lie inside a wide gap, and make the real one narrower still."], "caution": "The crystal's structure or ground state is in some doubt; see the notes after the results.", "structure": {"cell": {"a": 4.206, "c": 21.872}, "sites": [["K", "3a", 0, 0, 0], ["Pr", "3b", 0, 0, 0.5], ["S", "6c", 0, 0, 0.2375]], "relaxed_in": "r²SCAN+rVV10", "starting_structure": "a measured one from the Crystallography Open Database"}, "values": {"conductivity_W_per_m_K": 4.4, "conductivity_by_axis_W_per_m_K": {"a": 5.3, "b": 5.3, "c": 2.5}, "isotopically_pure_conductivity_W_per_m_K": 4.4, "conductivity_in_100_nm_grains_W_per_m_K": 3.2, "conductivity_by_axis_within_one_100_nm_grain_W_per_m_K": {"a": 4.0, "b": 4.0, "c": 1.5}, "frequency_below_which_heat_is_carried_in_100_nm_grains_cm-1": {"50%": 76, "90%": 134}, "percent_of_heat_by_the_lowest_three_branches_in_100_nm_grains": 79, "lattice_thermal_diffusivity_mm2_per_s": 3.1, "isochoric_heat_capacity_MJ_per_m3_K": 1.4, "heat_carriers": {"median_free_path_nm": 22, "median_speed_km_per_s": 2.3, "median_lifetime_ps": 9.5, "percent_of_heat_capacity_that_carries_half_the_heat": 3.3}, "heat_carriers_along_the_best_direction": {"median_speed_km_per_s": 1.7, "median_lifetime_ps": 9.0, "percent_of_heat_capacity_that_carries_half_the_heat": 2.4}, "heat_carriers_along_the_worst_direction": {"median_speed_km_per_s": 1.7, "median_lifetime_ps": 25, "percent_of_heat_capacity_that_carries_half_the_heat": 0.32}, "frequency_below_which_heat_is_carried_cm-1": {"50%": 66, "90%": 123}, "percent_of_heat_by_frequency_cm-1": {"0 to 20": 9, "20 to 40": 19, "40 to 60": 16, "60 to 80": 20, "80 to 100": 16, "100 to 120": 9, "120 to 140": 4, "140 to 160": 2, "over 160": 5}, "percent_of_heat_by_branch": {"1": 24, "2": 32, "3": 29, "4": 6, "5": 3, "6": 2, "7 to 12": 5}, "modes_that_carry_the_most_heat": [{"branch": 3, "at": "q = (1/21, 0, 0)", "equivalent_wavevectors": 6, "frequency_cm-1": 22, "speed_km_per_s": 5.1, "lifetime_ps": 45, "percent_of_heat": 2.5}, {"branch": 2, "at": "q = (1/21, 0, 1/3)", "equivalent_wavevectors": 6, "frequency_cm-1": 18, "speed_km_per_s": 2.8, "lifetime_ps": 140, "percent_of_heat": 2.2}, {"branch": 1, "at": "q = (0, 1/21, 1/3)", "equivalent_wavevectors": 6, "frequency_cm-1": 18, "speed_km_per_s": 2.7, "lifetime_ps": 120, "percent_of_heat": 1.9}, {"branch": 3, "at": "q = (0, 0, 1/3)", "equivalent_wavevectors": 2, "frequency_cm-1": 21, "speed_km_per_s": 4.1, "lifetime_ps": 100, "percent_of_heat": 1.7}, {"branch": 1, "at": "q = (1/21, 0, 1/3)", "equivalent_wavevectors": 6, "frequency_cm-1": 17, "speed_km_per_s": 2.5, "lifetime_ps": 120, "percent_of_heat": 1.6}, {"branch": 2, "at": "q = (1/21, 0, 0)", "equivalent_wavevectors": 6, "frequency_cm-1": 13, "speed_km_per_s": 3.0, "lifetime_ps": 66, "percent_of_heat": 1.3}, {"branch": 3, "at": "q = (0, 1/21, 1/3)", "equivalent_wavevectors": 6, "frequency_cm-1": 29, "speed_km_per_s": 4.3, "lifetime_ps": 32, "percent_of_heat": 1.3}, {"branch": 3, "at": "q = (1/21, 1/21, 0)", "equivalent_wavevectors": 6, "frequency_cm-1": 38, "speed_km_per_s": 4.9, "lifetime_ps": 30, "percent_of_heat": 1.2}], "heat_capacity_weighted_anharmonic_linewidth_percent_of_frequency": 1.5, "cubic_forces_at_classical_thermal_displacements_percent_of_harmonic": 21, "four_phonon_percent_of_heat_carrying_phonons_scattering": 8, "tunnelling_percent_of_conductivity": 2}, "ground_state": {"method": "r²SCAN+rVV10", "program": "our DFT code", "energy_above_hull_meV_per_atom": 0, "magnetic_order_without_4f_moments": "none"}, "notes_on_the_results": {"notes": ["The conductivity would be 10% higher without four-phonon scattering, and 1% lower in the relaxation-time approximation.", "Our own correction for the longest sound waves, which phono3py's mesh samples poorly, gives 6% of the conductivity.", "By the fitted force constants, the lowest optical mode at Γ is 102 cm⁻¹, moving the atoms mostly perpendicular to c, with 75% of its kinetic energy on K and 25% on Pr; and the lowest mode of the waves that double the cell, at q = (0, 0, 3/2), is 44 cm⁻¹, moving the atoms mostly perpendicular to c, with 78% of its kinetic energy on Pr and 22% on S. A mode can be low because its atoms are heavy, so these shares needn't show which atom is held most loosely.", "A separate calculation of its harmonic spectrum, by frozen waves, found no imaginary mode at its own wavevectors.", "The remaining notes are on the crystal's structure and ground state.", "Learned potentials relaxed some other structures of this formula and put them higher, and DFT didn't calculate them, so one may still be lower."]}, "run_times": {"this_property": ["Drawing of randomly displaced supercells: 1 s on 4 vCPUs (AMD EPYC).", "Our DFT code, r²SCAN+rVV10 single point, 68 runs: from 6 s (24 atoms, 12 k-points) to 19 s (32 atoms, 24 k-points) on 16 vCPUs (AMD EPYC), summing to 12 min.", "Our DFT code, r²SCAN+rVV10 single point, 44 runs: from 10 s (16 atoms, 2×2×2 k-mesh) to 31 s (28 atoms, 8 k-points) on 4 vCPUs (AMD EPYC), summing to 14 min.", "Our DFT code, r²SCAN DFPT permittivity and Born charges with their ground state (4 atoms, 196 k-points, 256-point k-mesh for the field's response in a reduced basis, 672-point k-mesh for the sum of the electric susceptibility): 2.2 min on 4 vCPUs (AMD EPYC).", "phono3py and FourPhonon, phonon Boltzmann transport with three-phonon scattering and randomly sampled four-phonon processes, after a fit of force constants to given forces (4 atoms, 3,969 three-phonon q-points): 4.3 min on 16 vCPUs (AMD EPYC).", "Together these used 5.5 vCPU-hours."]}}